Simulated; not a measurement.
{"formula": "RbErO2", "space_group": "R-3m", "property": "orbital make-up of the electronic states", "method": {"name": "r²SCAN, with Löwdin's projections of the states", "program": "our DFT code", "known_error": "In our tests on 61 crystals, our DFT code and VASP agreed within 0.05 eV on a centre and 1 point on a share nine times in ten, but another choice of orbitals often changes a share by 10 to 60% of itself, and typically moves a centre by 0.1 eV, or by 0.3 for an early metal's d and 0.7 for a metal's p."}, "notes": ["Our DFT code projects the states on free atoms' orbitals, made orthogonal by Löwdin's method, and our own script averages over energy, so counts and shares are approximate.", "A shell's centre is the mean energy of the middle 80% of its filled states, over all its element's atoms, and its marks are the means around their 10% and 90% points. Its count includes its share of the bonds, so a formally empty shell has one too.", "What a shell has below the lowest energy that is counted, as in the 2s bands of N, O and F, is left out, so its count can be short.", "Energies are from the valence-band top, and states are counted down to −12 eV, or −17 for Rb 4p. A shell may have gaps between its marks, so its centre is a mean and needn't be a level. Weight in a distant band can pull a mark far out, and the centre too.", "The shares of the highest filled and the lowest empty state are means over any states that are degenerate with them. Those within 0.3 eV can differ, since a flatter band nearby can outweigh that state.", "The d shell of Er is wide enough to take in part of the neighbours' states, so its weight in the filled states can be too high.", "These states are calculated without spin–orbit coupling, which would split Rb 4p.", "The remaining notes are on the crystal's structure and ground state.", "Er is calculated as trivalent, with its 4f electrons held in the core, so their moment and levels are left out. Its PAW file is pslibrary's, regenerated with an added f projector that was set by agreement with VASP.", "The gap in r²SCAN is usually too narrow, but the 4f levels that are left out, above all Pr's and Tb's, can really lie inside a wide gap, and make the real one narrower still."], "caution": "Some of these results are doubtful; see the notes after them.", "values": {"filled_shells": {"Rb 4p": {"electrons_per_atom": 5.9, "centre_eV": -10.02, "lower_mark_eV": -10.9, "upper_mark_eV": -9.6}, "Er 5d": {"electrons_per_atom": 1.3, "centre_eV": -1.66, "lower_mark_eV": -2.6, "upper_mark_eV": -0.8}, "O 2p": {"electrons_per_atom": 5.1, "centre_eV": -1.11, "lower_mark_eV": -2.2, "upper_mark_eV": -0.2}}, "shares_within_0.3_eV_of_the_valence_band_top_percent": {"O 2p": 95, "Er 5d": 1, "the rest": 4}, "shares_within_0.3_eV_of_the_conduction_band_bottom_percent": {"Er 5d": 45, "O 2p": 4, "the rest": 51}, "shares_of_the_highest_filled_state_percent": {"O 2p": 98, "the rest": 2}, "shares_of_the_lowest_empty_state_percent": {"Er 5d": 46, "O 2p": 4, "the rest": 50}}, "structure": {"cell": {"a": 3.435, "c": 19.481}, "sites": [["Rb", "3a", 0, 0, 0], ["Er", "3b", 0, 0, 0.5], ["O", "6c", 0, 0, 0.2247]], "relaxed_in": "r²SCAN", "starting_structure": "a measured one from the Crystallography Open Database"}, "ground_state": {"method": "r²SCAN", "program": "our DFT code", "energy_above_hull_meV_per_atom": 0, "magnetic_order_without_4f_moments": "none"}, "notes_on_the_results": {"notes": ["The highest energy at which Rb 4p holds most of the states is −9.35 eV, and the next band begins 6.45 eV above that.", "The rest of the states lies in shells that aren't named, such as most elements' outer s, or in no orbital, as between the atoms. At the conduction-band bottom it is so large that the named shells are a poor description. Most metals' empty p shells aren't projected on, so their neighbours' counts and shares take in part of that weight."]}, "run_times": {"this_property": ["Our DFT code, r²SCAN single point with density of states (4 atoms, 9×9×9 k-mesh, 19×19×19 k-mesh for the density of states): 24 s on 4 vCPUs (AMD EPYC)."]}}